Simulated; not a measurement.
{"formula": "La3Mg3Pt2Cu", "space_group": "P-62m", "property": "electron–phonon coupling and superconductivity", "method": {"name": "Harmonic phonons and their coupling to the electrons by linear response in PBEsol, with spin–orbit coupling, and then the isotropic Eliashberg equations, with an assumed μ* of 0.13, the conventional value (arXiv:cond-mat/9604124), which we take at the phonons' root mean square energy", "program": "dft", "known_error": "In our tests on 11 heavy superconductors it gave 0.4 to 3.4 times the measured transition temperatures, and typically 0.8 times."}, "notes": ["The mesh of phonons stands for a supercell 12 Å wide. The electrons' smearing of 0.4 eV, with which the phonons were calculated, can hide a weak charge-density wave. For the sums over the Fermi surface, the phonons and their coupling were interpolated onto a much denser mesh.", "Our own script gets the gap at 0 K, which is Δ and not 2Δ, from the isotropic transition by Mitrović's fit, the coherence length from that gap, and the penetration depth from λ and the plasma energy, as means over directions for a crystal without defects.", "It's in PBEsol since we don't run r²SCAN's linear response with spin–orbit coupling."], "caution": "Some of these results are doubtful; see the notes after them.", "structure": {"cell": {"a": 7.702, "c": 4.137}, "sites": [["La", "3f", 0.4193, 0, 0], ["Mg", "3g", 0.7653, 0, 0.5], ["Pt", "2d", "1/3", "2/3", 0.5], ["Cu", "1a", 0, 0, 0]], "relaxed_in": "r²SCAN", "starting_structure": "a guess, made by putting other elements into another crystal's structure, and relaxing or resizing it with learned potentials"}, "values": {"electron_phonon_coupling_lambda": 0.48, "lambda_by_the_element_that_moves": {"La": 0.21, "Mg": 0.07, "Pt": 0.15, "Cu": 0.05}, "three_lowest_branches_share_of_lambda_percent": 18, "most_strongly_coupled_share_of_the_zone_that_gives_half_of_lambda_percent": 48, "superconducting_temperature_K": 0.66, "superconducting_temperature_at_other_mu_star_K": {"0.10": 1.2, "0.16": 0.33}, "superconducting_temperature_anisotropic_K": 0.69, "superconducting_temperature_by_mcmillans_formula_K": 0.75, "superconducting_temperature_by_allen_and_dynes_formula_K": 0.77, "superconducting_gap_meV": 0.1, "london_penetration_depth_nm": 78, "coherence_length_nm": 450, "sommerfeld_coefficient_with_phonon_enhancement_mJ_per_K2_per_mol_of_formula_units": 25, "states_of_both_spins_at_fermi_level_per_eV_per_atom": 0.79, "plasma_energy_eV": 3.1, "root_mean_square_fermi_speed_1e6_m_per_s": 0.32, "coupling_weighted_logarithmic_mean_phonon_energy_meV": 11, "coupling_weighted_root_mean_square_phonon_energy_meV": 13, "lambda_times_mean_square_phonon_energy_meV2": 86, "phonon_energy_below_which_half_of_lambda_lies_meV": 10, "highest_phonon_energy_meV": 32}, "ground_state": {"method": "r²SCAN", "program": "dft", "energy_above_hull_meV_per_atom": 0, "magnetic_order": "none"}, "notes_on_the_results": {"notes": ["The values aren't for the structure given, but for the one to which it relaxes again in PBEsol without spin–orbit coupling, where its volume is 3.6% smaller.", "The density of states is averaged over much less than 0.1 eV, and a mean over that range differs from it.", "The anisotropic transition temperature is from equations that let the gap vary over the Fermi surface, and follow the density of states away from the Fermi level. At a quarter of that temperature, the middle 90% of the states at the Fermi level have gaps of 0.097 to 0.113 meV, a spread of 15% of their mean. With a transition under 1 K, that spread is unsure, and isn't among the values.", "With an eighth of the points on the mesh for the Fermi surface, λ comes out within 1%, and the transition within 0.1 K. The full mesh's density of states is within 3% of the converged one. The phonons' own mesh wasn't refined. At q = (0, 0, 0.5) and q = (0.5, 0, 0.5) in the reciprocal axes of the cell that is given, where a distortion would double the primitive cell, the phonons are merely interpolated, so an instability there could be missed."]}, "run_times": {"this_property": ["PBEsol single point, 2 runs (9 atoms): 11 s (54 k-points) and 30 s (588 k-points) on 4 vCPUs (Intel Xeon).", "PBEsol relaxation (9 atoms, 225 k-points, 5 steps): 29 s on 4 vCPUs (Intel Xeon).", "PBEsol+SOC DFPT electron–phonon coupling with its ground state, Boltzmann resistivity and Eliashberg equations (9 atoms, 324 k-points, 12-point q-mesh, 6,144-point fine k- and q-mesh): 57 min on 60 vCPUs (Intel Xeon).", "Together these used 57 vCPU-hours."]}}